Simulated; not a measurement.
{"formula": "Ca2CoReO6", "space_group": "P2_1/c", "property": "lattice thermal conductivity", "of": {"temperature_K": 600}, "method": {"name": "the phonons' Boltzmann equation with three-phonon, four-phonon and isotope scattering but none by electrons or spins, and wave-like tunnelling between branches, on forces from r²SCAN+U", "program": "The DFT code, phono3py 4.13 and FourPhonon 1.3, with our own scripts for the force constants", "known_error": "Our test against measurement left out runs that failed such a check."}, "notes": ["The crystal is taken as perfectly ordered, and any mixing of its elements on one kind of site, as in a solid solution, would usually lower the conductivity, and greatly if their masses differ widely.", "The supercells' electrons are smeared by 0.2 eV, which weakens any anomaly that comes from the Fermi surface.", "Wavevectors q are in the reciprocal axes of the conventional cell.", "The values leave out spin–orbit coupling.", "The remaining notes are on the crystal's structure and ground state.", "The magnetic orders were compared without spin–orbit coupling, which is strong on Re, and can change which is lowest.", "r²SCAN+U can choose the wrong magnetic order, or give one to a crystal that really has none."], "caution": "Some of these results are doubtful; see the notes after them.", "values": {"conductivity_W_per_m_K": null}, "structure": {"cell": {"a": 5.348, "b": 5.614, "c": 9.379, "beta": 124.89}, "sites": [["Ca", "4e", 0.2372, 0.0585, 0.7494], ["Co", "2a", 0, 0, 0], ["Re", "2d", 0.5, 0, 0.5], ["O", "4e", 0.1729, 0.1859, 0.4581], ["O", "4e", 0.2601, 0.7125, 0.4469], ["O", "4e", 0.3497, 0.0337, 0.2577]], "relaxed_in": "r²SCAN+U (U = 2.3 eV on Co)", "starting_structure": "a calculated one from the Open Quantum Materials Database"}, "ground_state": {"method": "r²SCAN+U", "program": "dft", "energy_above_hull_meV_per_atom": 0, "magnetic_order": "ferrimagnetic"}, "notes_on_the_results": {"notes": ["The conductivity isn't settled, since the fitted force constants miss the cubic forces by 28.8%, where the limit is 25%. That is a failure of the fit, which in a magnet or a metal can come of the electrons changing their state as the atoms move.", "The solution itself came to 2.53 W/(m K), as a mean over directions. That and the figures below may be far off, and count as no values. The force constants were fitted to the forces in 70 randomly displaced supercells, without the long-range forces of Born charges, which need a gap.", "By direction, the solution came to 2.39 W/(m K) along a, 2.34 along b and 2.68 along c, and its principal values are 2.34, 2.39 and 2.86. The lowest lies along b.", "The forces are those of the ferrimagnetic state that was calculated, at 0 K. Heat that the spins carry is left out, and so is their scattering of phonons. That scattering would lower the lattice's part, above all where the spins are disordered. In r²SCAN+U the crystal has no gap, or one of under 0.1 eV. Heat that electrons carry, which is most of a good metal's, is left out, and so is their scattering of phonons. In our test, InAs, InSb and black phosphorus, whose calculated gaps are under 0.1 eV, came within 13% of their measured conductivities. Cu, TiC and θ-TaN came within 15% of the lattice's part in published calculations that have that scattering, but W was 4 times as high. Al was about 2 to 3.5 times as high as published even without it. TiN, HfN, TaC and NbC, which were checked for their high values, were 4 to 9 times as high as published lattice parts.", "The heat capacity is 3.37 MJ/(m³ K). In displacements as large as classical thermal motion's, the cubic forces are 24% of the harmonic ones. The strongest bonds set that figure, which says little of a loosely held atom. Over all the modes, most of which carry little heat, the phonons' widths are on average 5.6% of their frequencies. Four-phonon collisions make 11% of the scattering of those that carry the heat.", "Half of the heat is carried by phonons below 70 cm⁻¹, and nine tenths below 211, in a spectrum that reaches 782. Half is carried by free paths of over 12 nm, in modes that hold 0.58% of the heat capacity. Half is carried by phonons that are faster than 3.0 km/s, and half by those that live longer than 3.3 ps. These medians follow whichever modes still carry the heat, so more scattering can raise them.", "By frequency, in steps of 50 cm⁻¹ from zero, the shares of the heat are 26, 45, 12, 6, 3, 1, 1 and 1%, with 5% above 400. By branch, counted from the lowest at each wavevector, the first 6 carry 19, 24, 25, 5, 5 and 2%, and the other 54 together 20%.", "These are the 8 modes with the largest shares of the heat on this mesh of 315 wavevectors, each with its number of equivalent wavevectors, its frequency, speed and lifetime, and their joint share: branch 3 at q = (1/9, 0, −1/45), ×2, 51 cm⁻¹, 6.3 km/s, 11 ps, 4.6%; branch 3 at q = (0, 1/7, 1/5), ×4, 77 cm⁻¹, 5.8 km/s, 5.2 ps, 3.4%; branch 3 at q = (1/9, 0, −2/9), ×2, 49 cm⁻¹, 5.6 km/s, 9.1 ps, 3.1%; branch 3 at q = (0, 0, 1/5), ×2, 55 cm⁻¹, 6.2 km/s, 6.3 ps, 2.7%; branch 3 at q = (0, 1/7, 0), ×2, 51 cm⁻¹, 5.7 km/s, 6.6 ps, 2.6%; branch 3 at q = (1/9, 1/7, −1/45), ×4, 70 cm⁻¹, 5.7 km/s, 3.9 ps, 2.4%; branch 2 at q = (0, 0, 1/5), ×2, 33 cm⁻¹, 3.7 km/s, 15 ps, 2.3%; branch 2 at q = (0, 1/7, 0), ×2, 31 cm⁻¹, 3.6 km/s, 14 ps, 2.2%. The modes nearest Γ also stand for the longer waves that the mesh misses, so their shares, and those of the lowest frequencies, depend on the mesh.", "It would be 10% higher without four-phonon scattering, the same with one isotope of each element, and the same by relaxation times. Tunnelling between modes gives 27% of it, or 0.67 W/(m K), which is left out of the shares of the heat above. Our own correction for the longest sound waves, which phono3py's mesh samples poorly, gives 12% of the conductivity. In grains of 100 nm, whose walls scatter every phonon, it is 2.21 W/(m K), or 87% as much. That includes 0.67 W/(m K) of tunnelling, which was calculated again with the walls' scattering added to the modes' widths. Of the heat in those grains, tunnelling aside, half is carried below 76 cm⁻¹ and nine tenths below 255, and the lowest three branches carry 62%. With tunnelling, the conductivity within such a grain is 2.09 W/(m K) along a, 2.09 along b and 2.32 along c. Tunnelling isn't calculated again for the mean values without four-phonon scattering and with one isotope of each element, but is held at 0.67 W/(m K).", "By the fitted force constants, the lowest optical mode at Γ is 93 cm⁻¹, moving the atoms mostly along a, with 62% of its kinetic energy on Re, 17% on Ca and 16% on O; and the lowest mode of the waves that double the cell, at q = (0, 0, 1/2), is 67 cm⁻¹, moving the atoms mostly along a, with 50% of its kinetic energy on Re, 21% on O, 17% on Ca and 12% on Co. A mode can be low because its atoms are heavy, so these shares needn't show which atom is held most loosely.", "At 600 K its phonons are strongly damped. Heat then also shifts their frequencies, which is left out, and can change the value by a third or more.", "A separate calculation of its harmonic spectrum, by frozen waves, found no imaginary mode at its own wavevectors.", "The remaining notes are on the crystal's structure and ground state.", "The lowest calculated mixture of competing phases rests on the fitted energy of Co, with which that metal's compounds are usually off by 0.1 eV for each of its atoms, and seldom by over 0.3. Alloys and other metal-rich compounds of Co are left out in r²SCAN+U, and one of them might lower the mixture.", "The crystal has moments on Re, which has no U, and in our tests on such compounds so narrow a gap in r²SCAN+U was typically a seventh of HSE06's."]}, "run_times": {"this_property": ["Drawing of randomly displaced supercells: 2 s on 4 vCPUs (AMD EPYC).", "r²SCAN+U single point, 74 runs (spin-polarised): from 68 s (60 atoms, 30 k-points) to 67 min (100 atoms, 48 k-points) on 16 vCPUs, summing to 13 h.", "phono3py and FourPhonon, phonon Boltzmann transport with three-phonon scattering and randomly sampled four-phonon processes, after a fit of force constants to given forces (20 atoms, 315 three-phonon q-points): 4.8 min on 16 vCPUs (Intel Xeon).", "Together these used 212 vCPU-hours."]}}